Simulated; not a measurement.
{"formula": "NaPu3Br8", "space_group": "R-3m", "property": "magnetic ground state among collinear orders", "method": {"name": "r²SCAN+rVV10", "program": "dft", "known_error": "On compounds of Ce, Yb and the actinides in our tests, it told rightly whether a magnet has a net moment or is an antiferromagnet in 29 of 41, and gave moments to 30 of 43 that have no magnetic order."}, "notes": ["The moments are spins alone, and a site's is that within a sphere whose radius is about 0.4 of its atom's shortest bond.", "A label such as Br1 counts that element's sites, in the structure's order.", "The values with spin–orbit coupling rest on a further run, with no atom moved and the spins started along c. All the others leave it out. A small change in an actinide's spin doesn't show that the coupling matters little.", "The polarisation is averaged over about 0.1 eV.", "A partly filled 5f shell has several states in r²SCAN, and a calculation can end in one that is up to 0.1 eV per atom above the lowest, with another gap and another ranking of the magnetic orders. In our tests, r²SCAN's volumes for metals with moments on plutonium ran from 6% too small to 10% too large. In our tests, r²SCAN put plutonium's dihalides, Pu₂Cl₅ and Pu₂Br₅ 50 to 150 meV per atom below mixtures of the metal and the trihalide. That is doubtful, since a study of the phase diagram of Pu and PuCl₃ found no lower chloride (Los Alamos report LADC-5728).", "The moments on plutonium are the spins alone, without the orbital moment, which opposes the spin and is usually as large or larger. The real moments on plutonium, and their order, may be quite different, and in many such metals they vanish. With five 5f electrons plutonium's real moment is about 1 μB at most, and with six it is zero, so a larger spin here doesn't mean a larger real moment.", "Without a U, r²SCAN+rVV10 can turn an insulating oxide or halide with moments into a metal.", "r²SCAN+rVV10 can give a metal moments that are too large, or that the real one lacks, and can choose the wrong order."], "caution": "Some of these results are doubtful; see the notes after them.", "values": {"magnetic_order": "ferromagnetic", "kind_of_order_is_decided_in_this_method": false, "net_moment_μB_per_formula_unit": 17.0, "magnetisation_T": 0.49, "site_moments_μB": {"Pu": 5.3, "Br1": -0.03}, "spin_polarisation_at_fermi_level_percent": 100, "whole_band_gap_of_the_insulating_spin_eV": 5.11, "with_spin_orbit": {"sizes_of_spin_moments_μB": {"Pu": 5.14}, "net_spin_moment_μB_per_formula_unit": 16.58}, "without_it_on_the_same_k_points": {"sizes_of_spin_moments_μB": {"Pu": 5.3}, "net_spin_moment_μB_per_formula_unit": 17.0}, "list_of_orders": [{"order": "parallel spins", "energy_meV_per_magnetic_atom": 0}, {"order": "spins opposed in none of the Pu–Pu pairs at 4.36 Å and all at 6.59 Å", "energy_meV_per_magnetic_atom": 1.0}, {"order": "spins opposed in 1/3 of the Pu–Pu pairs at 4.36 Å and 2/3 at 6.59 Å", "energy_meV_per_magnetic_atom": 18.6}, {"order": "spins opposed in 1/3 of the Pu–Pu pairs at 4.36 Å and 1/6 at 6.59 Å", "energy_meV_per_magnetic_atom": 25}]}, "structure": {"cell": {"a": 8.727, "c": 18.275}, "sites": [["Na", "3a", 0, 0, 0], ["Pu", "9e", 0.5, 0, 0], ["Br", "6c", 0, 0, 0.2456], ["Br", "18h", 0.1672, 0.8328, 0.5824]], "relaxed_in": "r²SCAN+rVV10", "starting_structure": "a calculated one from the Alexandria database"}, "ground_state": {"method": "r²SCAN+rVV10", "program": "dft", "energy_above_hull_meV_per_atom": 30}, "notes_on_the_results": {"notes": ["By their coarse meshes of k-points, the list's energies can be several meV off.", "The magnetic order is undecided, since the lowest states are too close to rank with confidence. One of them has opposed spins and no net moment, and the values are for another.", "This is the lowest state found from ten collinear starts. The list's distances and energies, per Pu, are from rougher runs with fewer k-points, on the structure relaxed from parallel spins. With the full k-points, and relaxed only where that promised a gain, the best other state lies 1.1 meV per Pu higher. The list leaves out further states, from +34 up.", "The ground state's Fermi level lies about 0.1 eV below a gap of about 0.3 eV, with 1 hole between them for every 12 atoms. It is a half-metal, with its gap in the minority spin. DFT can miss strong correlation in the 5f bands of plutonium, so the real states at the Fermi level may be quite different.", "Spin–orbit coupling takes the ground state's density of states at the Fermi level from 0.60 to 0.82 per eV per atom. So large a change may come from a sharp peak, and is then unreliable."]}}